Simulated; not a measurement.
{"formula": "K2CuP", "space_group": "Cmcm", "property": "phonon spectrum", "method": {"name": "harmonic phonons by finite displacements in r²SCAN+rVV10", "program": "The DFT code for the forces and phonopy 4.13 for the interpolation, with our own scripts for the force constants and sums", "known_error": "In our tests of r²SCAN on insulators without moments, the highest optical frequency at Γ, without any longitudinal shift, was typically 1.3% from the measured one (91 crystals) and the entropy at 298 K 1.2% (62), with nine in ten within about 6 and 4%, but one soft polar mode was 30% too low."}, "notes": ["The force constants are from frozen waves at 6 distinct wavevectors, on a superlattice that is at least 11 Å across.", "The LO–TO splitting is from Born charges and ε∞ found by perturbation theory with r²SCAN.", "The optical frequencies at Γ are without the shift of the longitudinal modes.", "The sums over the modes are given whether or not the crystal survives to each temperature, and leave out anharmonicity and thermal expansion.", "An instability between the calculated wavevectors could be missed, as could a weak one to a uniform strain.", "The Debye temperature is that of a Debye spectrum with the same mean frequency, and can lie far from the usual one, which rests on the sound waves.", "Wavevectors q are in the reciprocal axes of the conventional cell.", "The remaining notes are on the crystal's structure and ground state.", "The gap in r²SCAN+rVV10 is typically 20 to 30% too narrow, by our tests."], "caution": "Some of these results are doubtful; see the notes after them.", "structure": {"cell": {"a": 9.767, "b": 7.371, "c": 5.651}, "sites": [["K", "8g", 0.1684, 0.3571, 0.25], ["Cu", "4a", 0, 0, 0], ["P", "4c", 0, 0.7668, 0.25]], "relaxed_in": "r²SCAN+rVV10", "starting_structure": "a calculated one from the Materials Project"}, "values": {"has_imaginary_modes": false, "highest_frequency_cm-1": 375, "optical_frequencies_at_gamma_cm-1": [81, 94, 102, 104, 104, 104, 105, 110, 111, 112, 126, 130, 138, 147, 157, 166, 193, 274, 318, 322, 356], "highest_longitudinal_frequency_at_gamma_cm-1": 375, "frequencies_at_zone_boundary_cm-1": {"q = (1, 0, 0)": [49, 50, 50, 72, 74, 79, 93, 102, 105, 113, 115, 118, 127, 129, 132, 141, 144, 166, 170, 194, 274, 321, 323, 356], "q = (0, 0, 1/2)": [54, 54, 74, 74, 75, 75, 90, 90, 109, 109, 112, 112, 128, 128, 132, 132, 150, 150, 182, 182, 296, 296, 349, 349], "q = (1/2, 1/2, 1/2)": [60, 60, 78, 78, 84, 84, 88, 88, 100, 100, 106, 106, 120, 120, 136, 136, 148, 148, 189, 189, 296, 296, 343, 343], "q = (1/2, 1/2, 0)": [61, 62, 78, 81, 83, 88, 92, 97, 103, 104, 106, 112, 124, 128, 132, 137, 141, 145, 185, 198, 271, 319, 324, 368], "q = (1, 0, 1/2)": [75, 75, 77, 77, 86, 86, 94, 94, 97, 97, 102, 102, 124, 124, 142, 142, 155, 155, 179, 179, 292, 292, 347, 347]}, "dispersion_cm-1": {"(ζ, 0, 0)": {"ζ = 0": [0, 0, 0, 81, 94, 104, 104, 104, 105, 107, 110, 111, 112, 126, 138, 139, 147, 157, 166, 222, 274, 318, 322, 356], "ζ = 1/4*": [12, 15, 39, 87, 93, 97, 101, 104, 104, 110, 111, 111, 117, 126, 128, 139, 146, 152, 171, 221, 274, 318, 322, 356], "ζ = 1/2*": [27, 30, 68, 82, 87, 93, 99, 101, 103, 112, 114, 115, 118, 127, 127, 138, 144, 145, 174, 215, 274, 319, 322, 356], "ζ = 3/4*": [42, 43, 63, 78, 78, 80, 94, 103, 103, 114, 117, 118, 127, 127, 132, 134, 142, 157, 171, 204, 274, 320, 323, 356], "ζ = 1": [49, 50, 50, 72, 74, 79, 93, 102, 105, 113, 115, 118, 127, 129, 132, 141, 144, 166, 170, 194, 274, 321, 323, 356]}, "(0, ζ, 0)": {"ζ = 0": [0, 0, 0, 81, 97, 102, 104, 104, 104, 105, 110, 111, 126, 130, 134, 147, 149, 157, 166, 193, 274, 318, 322, 375], "ζ = 1/4": [15, 35, 47, 81, 92, 94, 94, 99, 104, 110, 114, 120, 127, 128, 130, 142, 146, 162, 168, 192, 273, 318, 323, 373], "ζ = 1/2*": [22, 62, 72, 79, 82, 89, 91, 93, 103, 107, 109, 122, 126, 128, 131, 142, 144, 161, 174, 192, 271, 320, 324, 369], "ζ = 3/4*": [43, 59, 65, 67, 75, 90, 93, 98, 102, 104, 115, 120, 127, 131, 132, 138, 144, 166, 171, 192, 272, 320, 324, 362], "ζ = 1": [49, 50, 50, 72, 74, 79, 93, 102, 105, 113, 115, 118, 127, 129, 132, 141, 144, 166, 170, 194, 274, 321, 323, 356]}, "(0, 0, ζ)": {"ζ = 0": [0, 0, 0, 81, 94, 102, 104, 104, 105, 110, 111, 112, 119, 130, 130, 138, 147, 157, 166, 193, 274, 318, 341, 356], "ζ = 1/8*": [13, 24, 28, 80, 92, 93, 99, 102, 104, 111, 111, 119, 120, 128, 130, 138, 148, 157, 168, 192, 275, 316, 341, 356], "ζ = 1/4*": [27, 47, 53, 75, 82, 88, 89, 96, 104, 111, 114, 121, 123, 125, 132, 138, 149, 156, 172, 190, 280, 311, 344, 354], "ζ = 3/8*": [41, 66, 66, 71, 75, 79, 87, 93, 106, 112, 112, 116, 123, 129, 133, 136, 148, 153, 177, 187, 287, 304, 346, 352], "ζ = 1/2": [54, 54, 74, 74, 75, 75, 90, 90, 109, 109, 112, 112, 128, 128, 132, 132, 150, 150, 182, 182, 296, 296, 349, 349]}}, "density_of_states": {"bin_width_cm-1": 20, "percent_of_modes": [0, 1, 4, 11, 18, 15, 16, 8, 3, 5, 1, 0, 0, 2, 3, 4, 3, 4, 1]}, "mean_frequency_cm-1": 146, "mean_frequency_by_element_cm-1": {"K": 112, "Cu": 129, "P": 231}, "debye_temperature_of_the_mean_frequency_K": 280, "widest_gap_cm-1": 49, "branch_groups": [{"branches": 20, "range_cm-1": [0, 222], "kinetic_energy_percent": {"K": 60, "Cu": 26, "P": 14}}, {"branches": 4, "range_cm-1": [271, 375], "kinetic_energy_percent": {"P": 78, "Cu": 21}}], "zero_point_energy_meV_per_atom": 27.2, "vibrational_free_energy_meV_per_atom": {"50 K": 26, "100 K": 21, "200 K": -2, "298 K": -36, "600 K": -185, "1000 K": -441}, "vibrational_entropy_J_per_K_mol_atoms": {"50 K": 5.2, "100 K": 14.8, "200 K": 28.9, "298 K": 38.1, "600 K": 55.0, "1000 K": 67.7}, "isochoric_heat_capacity_J_per_K_mol_atoms": {"50 K": 9.9, "100 K": 17.6, "200 K": 22.3, "298 K": 23.7, "600 K": 24.6, "1000 K": 24.8}, "isochoric_specific_heat_at_298_K_J_per_g_K": 0.548, "mean_on_site_force_constant_N_per_m": {"K": 32, "Cu": 93, "P": 114}, "rms_displacement_along_one_axis_at_298_K_Å": null, "rms_displacement_along_one_axis_at_0_K_Å": null, "rms_displacement_by_axis_at_298_K_Å": null}, "ground_state": {"method": "r²SCAN+rVV10", "program": "dft", "energy_above_hull_meV_per_atom": 0, "magnetic_order": "none"}, "notes_on_the_results": {"notes": ["No mode is imaginary at the wavevectors that were calculated. Between them the interpolation dips to 9i cm⁻¹ in a few modes, which is probably its own error. Calculated directly at q = (0, 1/4, 0), where it gave 9i, the lowest mode is 15 cm⁻¹.", "The zone's boundary is listed only where a wave doubles the cell. The softest mode there has 52% of its kinetic energy on Cu, 25% on P and 22% on K, and moves the atoms mostly along b.", "The displacements are unsettled and may be far off, and the sums at 50 to 200 K are less sure than the rest, since they rest on the longest waves, which the interpolation makes too soft.", "The dispersion's lines are in the reciprocal axes of the conventional cell, and run from Γ up to the wave that doubles the primitive cell. A point with * is interpolated, which is least sure for the lowest branches, and can make a real mode imaginary. At ζ = 0 the longitudinal modes have their shift for that direction. Here the interpolation may well make the lowest modes too soft."]}, "run_times": {"this_property": ["r²SCAN+rVV10 single point, 2 runs (8 atoms): 13 s (144 k-points) and 16 s (192 k-points) on 4 vCPUs (AMD EPYC).", "r²SCAN+rVV10 single point, 42 runs: from 12 s (8 atoms, 192 k-points) to 74 s (64 atoms, 18 k-points) on 16 vCPUs (AMD EPYC), summing to 16 min.", "r²SCAN DFPT permittivity and Born charges with their ground state (8 atoms, 144 k-points, further k-points of its own for the field's response): 29 s on 16 vCPUs (AMD EPYC).", "phonopy, phonon spectrum and thermal properties from given force constants (8 atoms): 2 s on 4 vCPUs (Intel Xeon).", "phonopy, phonon density of states from given force constants (8 atoms): 2 s on 4 vCPUs (Intel Xeon).", "phonopy, phonon dispersion from given force constants (8 atoms): 2 s on 4 vCPUs (Intel Xeon).", "Together these used 4.5 vCPU-hours."]}}